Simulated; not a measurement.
{"formula": "Ba6Au5Sn", "space_group": "Immm", "property": "plasma frequency and Fermi velocity", "method": {"name": "r²SCAN", "program": "The DFT code and BoltzTraP2 26.3.1", "known_error": "In our tests on 28 metals, its plasma frequencies missed the measured ones by 13% in the median and were mostly too high, most of all in the magnets Fe and FeSn, at 1.7 and 2.6 times the measured."}, "notes": ["BoltzTraP2 interpolated the bands from 1734 irreducible k-points. The sums over the Fermi surface are at 300 K, without spin–orbit coupling. The plasma frequency is Drude's, unscreened. All electrons are taken to have one mean free path λ, which isn't calculated. Correlations that make electrons heavier are left out."], "structure": {"cell": {"a": 5.662, "b": 8.154, "c": 17.118}, "sites": [["Ba", "4g", 0, 0.24, 0], ["Ba", "8l", 0, 0.2519, 0.3309], ["Au", "2b", 0, 0.5, 0.5], ["Au", "4i", 0, 0, 0.1673], ["Au", "4j", 0.5, 0, 0.3379], ["Sn", "2c", 0.5, 0.5, 0]], "relaxed_in": "r²SCAN", "starting_structure": "a calculated one from the Alexandria database"}, "values": {"plasma_frequency_eV": 2.95, "rms_fermi_velocity_1e5_m_per_s": 3.95, "resistivity_times_mean_free_path_1e-16_ohm_m2": 24.3, "lowest_plasma_frequency_eV": 2.62, "highest_plasma_frequency_eV": 3.28, "resistivity_times_mean_free_path_along_best_axis_1e-16_ohm_m2": 20.4, "resistivity_times_mean_free_path_along_worst_axis_1e-16_ohm_m2": 30.2}, "ground_state": {"method": "r²SCAN", "program": "dft", "energy_above_hull_meV_per_atom": 44, "magnetic_order": "none"}, "notes_on_the_results": {"notes": ["The plasma frequency is 3.28 eV along a, 2.91 along b and 2.62 along c, with a root mean square of 2.95. On their own k-mesh, these sums have 0.70 states per eV and atom at the Fermi level.", "The resistivity times λ is 20.4 × 10⁻¹⁶ Ω m² along a, 24.2 along b and 30.2 along c, with a harmonic mean of 24.3."]}, "run_times": {"this_property": ["r²SCAN single point with band energies, 10 runs (12 atoms, 135 k-points): from 10 s (bands at 42 k-points) to 47 s (bands at 320 k-points) on 16 vCPUs (AMD EPYC), summing to 5.6 min.", "BoltzTraP2, band interpolation and Boltzmann transport, 5 runs (12 atoms): from 3 s (6 bands, 42 irreducible k-points) to 19 s (7 bands, 1,734 irreducible k-points) on 4 vCPUs (AMD EPYC), summing to 34 s.", "Together these used 91 vCPU-minutes."]}}